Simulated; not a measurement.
{"formula": "La5Ru2Ge", "space_group": "I4/mcm", "property": "Mössbauer parameters", "of": {"nucleus": "99Ru"}, "method": {"name": "r²SCAN", "program": "dft", "known_error": "In our tests its isomer shifts missed 11 measured ones by 0.06 mm/s on average, of a range of 1.9."}, "notes": ["The parameters are for atoms at rest. Velocities are for the γ ray of 89.4 keV. The coupling is eQVzz, for the excited level's tabulated quadrupole moment Q of +231 mb (Stone, IAEA, INDC(NDS)-0833, 2021).", "The isomer shift is against Ru metal, from the density at the nucleus by a straight line that is fitted to the measured shifts of 11 sites. Four of those are complex ions, which we calculated in salts of our own choice. We haven't compared this nucleus's calculated couplings with measured ones."], "structure": {"cell": {"a": 7.936, "c": 13.715}, "sites": [["La", "4c", 0, 0, 0], ["La", "16l", 0.1648, 0.6648, 0.1375], ["Ru", "8h", 0.3576, 0.8576, 0], ["Ge", "4a", 0, 0, 0.25]], "relaxed_in": "r²SCAN", "starting_structure": "a calculated one from the Alexandria database"}, "values": {"sites": {"Ru": {"isomer_shift_mm_per_s": 0.19, "quadrupole_coupling_mm_per_s": -0.37, "Vzz_1e21_V_per_m2": -4.78, "asymmetry": 0.23, "Vzz_axis": "at right angles to c (towards a neighbouring Ru)"}}}, "ground_state": {"method": "r²SCAN", "program": "dft", "energy_above_hull_meV_per_atom": 40, "magnetic_order": "none"}, "notes_on_the_results": {"notes": ["By Löwdin's projections, Ru's d orbitals hold 7.52 electrons, and dxy + dx²−y² − (dxz + dyz)/2 − dz² is +0.09, with z along the axis of Vzz. These counts move charge from anions to cations, so they compare only between sites with like neighbours, and to about 0.03 electron. A positive imbalance makes Vzz more positive, but uneven p orbitals, which aren't counted, often outweigh it."]}, "run_times": {"this_property": ["r²SCAN single point with electric field gradients (16 atoms, 432 k-points): 18 s on 16 vCPUs (AMD EPYC).", "r²SCAN single point with electric field gradients (16 atoms, 200 k-points): 55 s on 4 vCPUs (AMD EPYC).", "r²SCAN single point (16 atoms, 200 k-points): 88 s on 4 vCPUs (AMD EPYC).", "Together these used 14 vCPU-minutes."]}}